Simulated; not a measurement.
{"formula": "CrSnVO6", "space_group": "P4_2nm", "property": "electronic permittivity and Born charges", "method": {"name": "HSE06 perturbation theory, with the ions held, on the structure from r²SCAN+U (U = 1 eV on Cr and 1 eV on V), in its magnetic order", "program": "dft", "known_error": "In our tests of HSE06 on 15 magnetic insulators, beside four in which it gave no value or didn't finish, the electronic permittivity was typically 6% from the measured one, and no crystal's mean error was much over 10%, except in two compounds of Eu, whose values were 20 and 51% too high."}, "notes": ["The indices and the reflectance, at normal incidence, hold well below the gap and above the vibrations, and the polarisability is by Clausius and Mossotti's relation. A single permittivity is a mean over directions, and the single index and the reflectance follow from the mean electronic permittivity. The principal indices are listed lowest first, and the birefringence is their spread.", "Tensors have x along a and y in the plane of a and b, and a Born tensor is that of the atom at its site's listed position, with a row for each direction of the field. An element's sites are numbered in the structure's order.", "The structure's stability wasn't tested in HSE06.", "The values leave out spin–orbit coupling.", "The remaining notes are on the crystal's structure and ground state.", "In our tests on oxides, the gap in r²SCAN with a U missed measured ones by 0.5 eV on average, and was about as often too wide as too narrow.", "r²SCAN+U can choose the wrong magnetic order, or give one to a crystal that really has none."], "caution": "Some of these results are doubtful; see the notes after them.", "values": {"electronic_permittivity": 6.41, "refractive_index": 2.53, "principal_refractive_indices": [2.484, 2.484, 2.627], "birefringence": 0.142, "reflectance_below_the_gap": 0.188, "electronic_polarisability_Å3_per_formula_unit": 14.6, "electronic_permittivity_tensor": [[6.17, 0, 0], [0, 6.17, 0], [0, 0, 6.9]], "born_charges_e": [{"site": "Cr", "mean": 3.67, "tensor": [[3.41, -0.67, 0], [-0.67, 3.41, 0], [0, 0, 4.19]]}, {"site": "Sn", "mean": 4.97, "tensor": [[4.77, -0.67, 0], [-0.67, 4.77, 0], [0, 0, 5.37]]}, {"site": "V", "mean": 7.88, "tensor": [[7.51, -0.81, 0], [-0.81, 7.51, 0], [0, 0, 8.63]]}, {"site": "O1", "mean": -2.78, "tensor": [[-2.33, -1.07, -0.68], [-1.07, -2.33, -0.68], [-0.73, -0.73, -3.68]]}, {"site": "O2", "mean": -2.75, "tensor": [[-2.43, -1.15, 1.08], [-1.15, -2.43, 1.08], [0.6, 0.6, -3.39]]}, {"site": "O3", "mean": -2.73, "tensor": [[-3.09, -1.9, 0.03], [-1.9, -3.09, 0.03], [-0.22, -0.22, -2.02]]}]}, "structure": {"cell": {"a": 4.593, "c": 8.989}, "sites": [["Cr", "2a", 0, 0, 0], ["Sn", "2a", 0, 0, 0.3316], ["V", "2a", 0, 0, 0.6664], ["O", "4c", 0.1848, 0.1848, 0.8247], ["O", "4c", 0.1958, 0.1958, 0.512], ["O", "4c", 0.2062, 0.2062, 0.1607]], "relaxed_in": "r²SCAN+U (U = 1 eV on Cr and 1 eV on V)", "starting_structure": "a calculated one from the Alexandria database"}, "ground_state": {"method": "r²SCAN+U", "program": "dft", "energy_above_hull_meV_per_atom": 92, "magnetic_order": "antiferromagnetic"}, "notes_on_the_results": {"notes": ["Where the gap without exact exchange is narrow or closed, as it is here, HSE06's electronic permittivity can be far off."]}, "run_times": {"this_property": ["HSE06 single point (36 atoms, 32 k-points, spin-polarised): 1.7 min on 16 vCPUs (AMD EPYC).", "HSE06 DFPT permittivity and Born charges with their ground state (36 atoms, 32 k-points, further k-points of its own for the field's response, spin-polarised): 9.3 min on 32 vCPUs (AMD EPYC).", "Together these used 5.4 vCPU-hours."]}}